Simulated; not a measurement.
{"formula": "K2CoBr5", "space_group": "I4mm", "property": "relaxed structure and formation energy", "method": {"name": "r²SCAN+U+rVV10 (U = 2.3 eV on Co)", "program": "dft", "known_error": "On oxides and halides with a U in our tests, it missed measured formation enthalpies by 0.03 eV per atom and volumes by 2% on average. Its competing phases and elements may have used any of our builds. Put on one zero, their energies agreed within 0.13 meV per atom in nine of ten, but about one magnetic run in fifty ended in another state."}, "notes": ["A learned potential took the relaxation's first steps, and DFT finished it. No distortion of lower symmetry was looked for, except any that an order of spins or orbitals brings, so the crystal may be unstable against one.", "The hull is built from a list of measured and predicted phases of these elements, in the same method. Most of those were relaxed by a learned potential and then loosely by DFT, which in a few left the potential's cell as it was.", "The energies of the metals with a U, and of O₂, F₂ and Cl₂, each have a shift that is fitted to measured formation enthalpies.", "A label such as Br1 counts that element's sites, in the structure's order.", "The formation energy is relative to bcc K, Co's fitted energy and solid Br₂.", "Our list of phases has no other structure of this formula, so none was compared.", "In our tests on five chlorides and bromides, the gap in r²SCAN with a U was up to 1.5 eV too narrow.", "r²SCAN+U+rVV10 can choose the wrong magnetic order, or give one to a crystal that really has none."], "caution": "Some of these results are doubtful; see the notes after them.", "structure": {"cell": {"a": 7.595, "c": 8.783}, "sites": [["K", "4b", 0, 0.5, 0], ["Co", "2a", 0, 0, 0.2094], ["Br", "2a", 0, 0, 0.9308], ["Br", "8c", 0.2242, 0.2242, 0.2534]], "relaxed_in": "r²SCAN+U+rVV10 (U = 2.3 eV on Co)", "before_relaxation": {"source": "a guess, made by putting other elements into a known structure and scaling its cell", "space_group": "I4mm", "cell": {"a": 7.635, "c": 9.451}, "sites": [["K", "4b", 0, 0.5, 0], ["Co", "2a", 0, 0, 0.2156], ["Br", "2a", 0, 0, 0.9569], ["Br", "8c", 0.2234, 0.2234, 0.2584]]}}, "values": {"formation_energy_eV_per_atom": -1.166, "energy_above_hull_meV_per_atom": 96, "band_gap_eV": 0.23, "gap_is_direct": false, "least_direct_gap_eV": 0.26, "density_g_per_cm3": 3.52, "volume_Å3_per_atom": 31.66, "magnetic_order": "ferromagnetic", "kind_of_order_is_decided_in_this_method": true, "net_moment_μB_per_formula_unit": 2.0, "dimensions_of_bonding": 3, "is_polar": true, "nearest_neighbours_Å": {"Co–Br": 2.44, "K–Br": 3.46}, "neighbours": {"K": "10 Br (4 at 3.46, 4 at 3.50 and 2 at 3.85 Å)", "Co": "5 Br (4 at 2.44 and 1 at 2.45 Å) [CoBr₅ square pyramid]", "Br1": "1 Co at 2.45 Å and 4 K at 3.85 Å", "Br2": "1 Co at 2.44 Å and 4 K (2 at 3.46 and 2 at 3.50 Å)"}, "lowest_mixture_of_other_formulas": [{"formula": "K2CoBr4", "space_group": "P2_1/m", "share_of_atoms": 0.438, "formation_energy_eV_per_atom": -1.43, "structure_is_by_analogy": true}, {"formula": "KCoBr3", "space_group": "Pnma", "share_of_atoms": 0.312, "formation_energy_eV_per_atom": -1.208, "structure_is_by_analogy": true}, {"formula": "KBr3", "space_group": "Pnma", "share_of_atoms": 0.25, "formation_energy_eV_per_atom": -1.036, "structure_is_by_analogy": true}], "energy_above_that_mixture_meV_per_atom": 96}, "notes_on_the_results": {"notes": ["Occupations of the d shells' natural orbitals, out of 1 for each spin, with U = 2.3 eV on Co: Co, majority 1.00 × 3, 0.99, 0.87 and minority 1.00, 0.99, 0.29, 0.15, 0.07.", "The electrons with a U may settle in several states, and this is the lowest that a search found in this cell. The orbitals with a U have less symmetry than the starting structure, and the atoms were free to follow.", "The band gap is indirect, from the zone-boundary point k = (0.5, 0.5, 0) to the zone-boundary point k = (0, 0, 1). Both edges of the gap belong to the majority spin. The least direct gap within one spin lies at the zone-boundary point k = (0.5, 0.5, 0). Here k is in the reciprocal axes of the conventional cell."]}, "run_times": {"relaxation_and_ground_state": ["The learned potential PET-OMat, first guess at the structure, which DFT may not use (8 atoms): 9 s on 4 vCPUs (AMD EPYC).", "r²SCAN+U+rVV10 single point (8 atoms, 45 k-points, spin-polarised): 6.6 min on 4 vCPUs (Intel Xeon).", "r²SCAN+U+rVV10 search for the lowest filling of the orbitals, 2 runs (8 atoms, spin-polarised, light settings): 48 s (16 k-points) and 4.1 min (2×2×2 k-mesh) on 4 vCPUs (Intel Xeon).", "r²SCAN+U+rVV10 single point, 11 runs (8 atoms): from 13 s (3×3×3 k-mesh, spin-polarised, light settings) to 52 s (128 k-points, spin-polarised, light settings) on 4 vCPUs (Intel Xeon), summing to 5.1 min.", "r²SCAN+U+rVV10 single point, 7 runs (spin-polarised): from 14 s (16 atoms, 54 k-points, light settings) to 94 s (32 atoms, 64 k-points) on 16 vCPUs (Intel Xeon), summing to 3.6 min.", "r²SCAN+U+rVV10 relaxation, 5 runs (spin-polarised): from 18 s (8 atoms, 4×4×4 k-mesh, 6 steps) to 94 s (16 atoms, 128 k-points, 5 steps) on 16 vCPUs (Intel Xeon), summing to 3.5 min.", "r²SCAN+U+rVV10 single point with band energies, 2 runs (8 atoms, 256 k-points, spin-polarised): 33 s (bands at 28 k-points) and 36 s (bands at 95 k-points) on 16 vCPUs (Intel Xeon).", "Together these used 3.3 vCPU-hours."]}}